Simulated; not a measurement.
{"formula": "Cu5Ge", "space_group": "Cmmm", "property": "orbital make-up of the electronic states", "method": {"name": "r²SCAN, with Löwdin's projections of the states", "program": "our DFT code", "known_error": "In our tests on 61 crystals, our DFT code and VASP agreed within 0.05 eV on a centre and 1 point on a share nine times in ten, but another choice of orbitals often changes a share by 10 to 60% of itself, and typically moves a centre by 0.1 eV, or by 0.3 for an early metal's d and 0.7 for a metal's p."}, "notes": ["Our DFT code projects the states on free atoms' orbitals, made orthogonal by Löwdin's method, and our own script averages over energy, so counts and shares are approximate.", "A shell's centre is the mean energy of the middle 80% of its filled states, over all its element's atoms, and its marks are the means around their 10% and 90% points. Its count includes its share of the bonds, so a formally empty shell has one too.", "Energies are from the Fermi level, and states are counted down to −12 eV, or −17 for Ge 4s and Ge 4p. A shell may have gaps between its marks, so its centre is a mean and needn't be a level. Weight in a distant band can pull a mark far out, and the centre too.", "Densities of states are of both spins, and are converged to about 5%, except beside narrow peaks and in dips. Those at the Fermi level are averaged over about 0.1 eV, so beside a steep edge they take in its tail.", "The rest of the states lies in shells that aren't named, such as most elements' outer s, or in no orbital, as between the atoms. Most metals' empty p shells aren't projected on, so their neighbours' counts and shares take in part of that weight."], "values": {"filled_shells": {"Cu 3d": {"electrons_per_atom": 9.8, "centre_eV": -3.27, "lower_mark_eV": -4.8, "upper_mark_eV": -2.0}, "Ge 4s": {"electrons_per_atom": 1.6, "centre_eV": -9.13, "lower_mark_eV": -11.7, "upper_mark_eV": -1.8}, "Ge 4p": {"electrons_per_atom": 3.4, "centre_eV": -4.41, "lower_mark_eV": -7.4, "upper_mark_eV": -0.6}}, "states_at_the_fermi_level_per_eV_per_atom": 0.29, "mean_states_per_eV_per_atom_in_ranges_from_the_fermi_level": {"−1.5 to 0 eV": 0.37, "−0.3 to 0 eV": 0.3, "0 to 0.3 eV": 0.28, "0 to 1.5 eV": 0.25}, "shares_at_the_fermi_level_percent": {"Ge 4p": 31, "Cu 3d": 30, "Ge 4s": 4, "the rest": 35}, "states_at_the_fermi_level_per_eV_per_atom_of_its_element": {"Cu 3d": 0.1, "Ge 4s": 0.069, "Ge 4p": 0.54}}, "structure": {"cell": {"a": 3.673, "b": 10.711, "c": 3.671}, "sites": [["Cu", "2a", 0, 0, 0], ["Cu", "4i", 0, 0.3301, 0], ["Cu", "4j", 0, 0.1663, 0.5], ["Ge", "2c", 0.5, 0, 0.5]], "relaxed_in": "r²SCAN", "starting_structure": "a calculated one from the Alexandria database"}, "ground_state": {"method": "r²SCAN", "program": "our DFT code", "energy_above_hull_meV_per_atom": 18, "magnetic_order": "none"}, "notes_on_the_results": {"notes": ["Within 1.5 eV of the Fermi level the density of states, per eV and atom and averaged over about 0.1 eV, is highest (0.46) at the lower end of that range. Within 1.5 eV of the Fermi level it is lowest (0.22) at the upper end of that range."]}, "run_times": {"this_property": ["Our DFT code, r²SCAN single point with density of states (6 atoms, 10×10×10 k-mesh, 6,498-point k-mesh for the density of states): 25 s on 16 vCPUs (AMD EPYC)."]}}